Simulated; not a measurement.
{"formula": "GaAlAs2", "space_group": "P-4m2", "property": "a dopant's or impurity's charge states, levels and formation energy", "of": {"defect": "Mn on Al's site"}, "series": ["Guests on Al's site in GaAlAs2 (P-4m2)", "Mn on Al's site in different crystals"], "results": {"r²SCAN": {"method": {"name": "r²SCAN supercell at one k-point, searched from several starting structures in PBEsol, corrected for its size, and set against HSE06's band edges, with the energies of the states that are stable or nearly so from a larger supercell of 96 atoms at four k-points", "program": "VASP 6.6.1 for the supercells and the alignment of the band edges, and our DFT code for the host's permittivities, gap in HSE06 and competing phases, with our own scripts for the search, the relaxations and the size correction", "known_error": "As it's run here, against 45 measured levels of 3d metals on a site (19 in Si or Ge), this method was 0.21 eV off on average, or 17% of the gap (101% at worst), and mostly too high, where guessing mid-gap is 24% off. Any that it didn't find in the gap (8) count as at its edge. That missed our pass mark, since it often mistook the change from one guest to another. As it's run here, 30 levels of 3d metals were 0.19 eV from measured ones on average, or 22% of their mean depth, and mostly too high. Any that it didn't find in the gap (1) count as at its edge. The tests of the method as it's run here weren't blind: the calculation, and our rules for which values count, were refined after results on those cases had been seen, though nothing was fitted to them. With earlier builds and no larger supercell, a blind test passed our mark on 28 levels of Ti to Cu, nearly all in tetrahedral semiconductors, whose depths were 0.18 eV from measured ones on average (21% of the mean depth), though both in gaps of over 3.5 eV were 0.8 eV too high. Formation energies were checked only for 8 interstitial 3d metals in Si, and were 0.43 eV (16%) from measured ones on average, and mostly too low.", "formation_energies": "They are VASP's, all raised by 0.01 eV, which is our DFT code's difference from it on single points at a charge of −1, each with its own elements. That is because VASP's PAW files here are lighter."}, "values": {"host_band_gap_in_HSE06_eV": 1.85, "stable_charges": [1, 0, -1], "transition_levels": [{"charges": "+1/0", "above_valence_band_eV": 0.15, "below_conduction_band_eV": 1.69}, {"charges": "0/-1", "above_valence_band_eV": 0.33, "below_conduction_band_eV": 1.52}], "formation_energy_with_fermi_level_at_valence_band_top_eV": {"+1": 1.06, "0": 1.22, "-1": 1.55, "-2": 4.3}, "formation_energy_with_fermi_level_in_mid_gap_eV": 0.62, "growth_for_these_energies": {"favours_the_defect": "most", "chemical_potentials_from_elements_at_0_K_eV": {"Mn": -0.51, "Al": -0.73}, "in_equilibrium_with": ["solid MnAs from the Materials Project", "solid AlAs from the Materials Project"]}, "unpaired_electrons": {"+1": 3, "0": 4, "-1": 5}}, "bader_charges": {"method": "Bader's partition of r²SCAN's density in our DFT code, on VASP's structures and spins, in units of e. They are usually much smaller than formal charges.", "by_the_cell's_charge": {"+1": {"guest": 0.93, "atom_that_it_replaces": 2.11, "nearest_neighbours": [{"element": "As", "count": 4, "mean_charge": -1.09, "in_the_perfect_crystal": -1.45}]}, "0": {"guest": 0.94, "atom_that_it_replaces": 2.11, "nearest_neighbours": [{"element": "As", "count": 4, "mean_charge": -1.17, "in_the_perfect_crystal": -1.45}]}, "−1": {"guest": 0.94, "atom_that_it_replaces": 2.11, "nearest_neighbours": [{"element": "As", "count": 4, "mean_charge": -1.25, "in_the_perfect_crystal": -1.45}]}}}, "second_code": {"method": "Our DFT code repeated the stable states in r²SCAN as single points on VASP's structures and spins, with its own PAW files and its own energies of the elements. It then searched each for a lower electronic state, with the spin free and the atoms held. The structures, the band edges, any change in a larger supercell and any hydrogen-like estimate are taken from the first calculation, so those aren't checked.", "levels_above_valence_band": {"(+1/0)": {"VASP_eV": 0.15, "dft_eV": 0.15, "difference_as_percent_of_the_gap": 0.0}, "(0/−1)": {"VASP_eV": 0.33, "dft_eV": 0.33, "difference_as_percent_of_the_gap": 0.2}}, "formation_energy_from_the_elements_in_mid_gap": {"VASP_eV": 0.84, "dft_eV": 0.84, "difference_as_percent": 0.6}, "search_by_charge": {"+1": "It found no state more than 0.05 eV lower.", "0": "It found no state more than 0.05 eV lower.", "−1": "It found no state more than 0.05 eV lower."}}}, "HSE06": {"method": {"name": "HSE06 supercell at one k-point, with the atoms relaxed from where r²SCAN left them after a search in PBEsol, and corrected for its size, with r²SCAN's changes of energy in a larger supercell of 96 atoms at four k-points", "program": "Our DFT code, after the semilocal runs in VASP 6.6.1, with our own scripts for the search, the relaxations and the size correction", "known_error": "As it's run here, against 45 measured levels of 3d metals on a site (19 in Si or Ge), this method was 0.18 eV off on average, or 16% of the gap (101% at worst), where guessing mid-gap is 24% off. Any that it didn't find in the gap (7) count as at its edge. That missed our pass mark, since it often mistook the change from one guest to another. As it's run here, 30 levels of 3d metals were 0.18 eV from measured ones on average, or 21% of their mean depth. Any that it didn't find in the gap (5) count as at its edge. The tests of the method as it's run here weren't blind: the calculation, and our rules for which values count, were refined after results on those cases had been seen, though nothing was fitted to them."}, "values": {"host_band_gap_eV": 1.85, "stable_charges": [0, -1], "transition_levels": [{"charges": "0/-1", "above_valence_band_eV": 0.33, "below_conduction_band_eV": 1.51, "doubt": "Its hole may be widely spread, which in so small a cell makes it too deep"}]}}, "DD-RSH-CAM": {"method": {"name": "DD-RSH-CAM supercell at one k-point, with the atoms relaxed from where r²SCAN left them after a search in PBEsol, and corrected for its size, with r²SCAN's changes of energy in a larger supercell of 96 atoms at four k-points", "program": "Our DFT code, after the semilocal runs in VASP 6.6.1, with our own scripts for the search, the relaxations and the size correction", "known_error": "As it's run here, against 42 measured levels of 3d metals on a site (19 in Si or Ge), this method was 0.23 eV off on average, or 19% of the gap (89% at worst), where guessing mid-gap is 24% off. Any that it didn't find in the gap (7) count as at its edge. That missed our pass mark, since it often mistook the change from one guest to another. It gave no value for 3 more. As it's run here, 27 levels of 3d metals were 0.44 eV from measured ones on average, or 51% of their mean depth. We count that as a miss. Any that it didn't find in the gap (7) count as at its edge. It gave no value for 3 more, which may be the harder ones. The tests of the method as it's run here weren't blind: the calculation, and our rules for which values count, were refined after results on those cases had been seen, though nothing was fitted to them."}, "values": {"host_band_gap_eV": 2.01, "stable_charges": [0, -1], "transition_levels": [{"charges": "0/-1", "above_valence_band_eV": 0.35, "below_conduction_band_eV": 1.66, "doubt": "Its hole may be widely spread, which in so small a cell makes it too deep"}]}}}, "agreement": "The functionals r²SCAN, HSE06 and DD-RSH-CAM agree that this defect can turn negative (an acceptor level), but not on whether it can also turn positive (a donor level): in r²SCAN it is stable at a charge of +1, 0 and −1; in HSE06 and DD-RSH-CAM at 0 and −1. A level counts here however deep it is, and needn't dope the crystal. The one level that can be compared is (0/−1): r²SCAN, HSE06 and DD-RSH-CAM put it 18%, 18% and 17% of the way up their gaps, and differ by 1% of the gap. These results aren't independent: the hybrids start from r²SCAN's structures and spins, or from each other's, and try no other charge, and r²SCAN takes HSE06's band edges.", "formation_energy_from_the_elements_in_mid_gap": {"about": "The guest comes from its element at 0 K, and any atom that it replaces returns to its own, so no compound limits their chemical potentials. The Fermi level is in the middle of HSE06's gap, and each method has its own lowest charge there. The elements have r²SCAN's structures and magnetic orders in each method, but for weak moments and moves worth under 0.05 eV, and any change that r²SCAN found in a larger supercell is added in each. Unless it's noted otherwise, the r²SCAN and rev-vdW-DF2 values are VASP's, shifted by our DFT code's difference from it on single points in r²SCAN. The HSE06 value comes from the same code and supercells as its levels, with no dispersion forces. The rev-vdW-DF2 value comes from single points in VASP on r²SCAN's structures and spins, at each charge within 0.5 eV of the lowest in r²SCAN. HSE06's and rev-vdW-DF2's formation energies haven't been checked against measurements. HSE06's value rests on elemental Mn, and a hybrid is poorly suited to a magnetic metal.", "r²SCAN": {"program": "VASP, shifted towards our DFT code", "charge": -1, "energy_eV": 0.84}, "HSE06": {"program": "our DFT code", "charge": -1, "energy_eV": 0.33, "by_charge_with_fermi_level_at_valence_band_top_eV": {"0": 0.92, "−1": 1.25}}, "rev-vdW-DF2": {"program": "VASP, shifted towards our DFT code", "charge": -1, "energy_eV": 1.53}, "agreement": {"on_the_sign": "they agree", "spread_eV": 1.2, "spread_as_percent_of_the_mean_size": 133}}, "explaining_quantities": {"about": "These are for the first supercell, and the charges that came out stable, except those whose energy is only an estimate. Each functional relaxes from the last one's structure, and stops once it's predicted to gain under 8 meV more (16 in r²SCAN, after its first step), so distances may be a few hundredths of an Å off its own minimum, or still the last one's. One k-point can split bonds that should be equal, by as much as 6% for a soft centre in a narrow gap, and so a splitting of that size doesn't show a real distortion. A guest's move off its site may be false too. Orbitals are Kohn–Sham ones at the supercell's one k-point, which misses the band edges, and count from that functional's own valence-band top with no correction for the cell's charge, so they aren't transition levels. The nearest atoms needn't all be bonded.", "host_band_edges_on_r²SCAN's_structure_with_the_mean_potentials_aligned": {"r²SCAN": {"valence_band_top_eV": 0.0, "conduction_band_bottom_eV": 1.45}, "HSE06": {"valence_band_top_eV": -0.2, "conduction_band_bottom_eV": 1.65}}, "host_static_permittivity_in_r²SCAN_principal_values": [11.8, 11.8, 11.8], "r²SCAN": {"moments_and_shares": "within VASP's atomic spheres", "nearest_atoms_of_the_replaced_atom_Å": {"As": [2.45, 2.45, 2.46, 2.45]}, "by_charge": {"+1": {"nearest_atoms_Å": {"As": [2.43, 2.43, 2.45, 2.45]}, "guest_off_its_site_Å": 0.03, "largest_move_of_a_host_atom_Å": 0.08, "the_cell's_moment_μB": 3, "moment_on_the_guest_μB": 3.77, "highest_filled_orbital": {"eV": -0.22, "percent_on_the_guest": 24}, "lowest_empty_orbital": {"eV": 0.14, "percent_on_the_guest": 27}}, "0": {"nearest_atoms_Å": {"As": [2.47, 2.47, 2.47, 2.48]}, "guest_off_its_site_Å": 0.01, "largest_move_of_a_host_atom_Å": 0.06, "the_cell's_moment_μB": 4, "moment_on_the_guest_μB": 4.04, "highest_filled_orbital": {"eV": 0.02, "percent_on_the_guest": 24}, "lowest_empty_orbital": {"eV": 0.33, "percent_on_the_guest": 20}}, "-1": {"nearest_atoms_Å": {"As": [2.49, 2.49, 2.5, 2.5]}, "guest_off_its_site_Å": 0.01, "largest_move_of_a_host_atom_Å": 0.04, "the_cell's_moment_μB": 5, "moment_on_the_guest_μB": 4.22, "highest_filled_orbital": {"eV": 0.29, "percent_on_the_guest": 21}, "lowest_empty_orbital": {"eV": 2.04, "percent_on_the_guest": 35}}}}, "HSE06": {"moments_and_shares": "Hirshfeld's and Voronoi's, in our DFT code", "nearest_atoms_of_the_replaced_atom_Å": {"As": [2.45, 2.45, 2.46, 2.45]}, "by_charge": {"0": {"nearest_atoms_Å": {"As": [2.49, 2.5, 2.51, 2.51]}, "guest_off_its_site_Å": 0.01, "largest_move_of_a_host_atom_Å": 0.09, "the_cell's_moment_μB": 4, "moment_on_the_guest_μB": 4.37, "highest_filled_orbital": {"eV": -0.14, "percent_on_the_guest": 10}, "lowest_empty_orbital": {"eV": 0.48, "percent_on_the_guest": 10}}, "-1": {"nearest_atoms_Å": {"As": [2.51, 2.51, 2.51, 2.52]}, "guest_off_its_site_Å": 0.01, "largest_move_of_a_host_atom_Å": 0.06, "the_cell's_moment_μB": 5, "moment_on_the_guest_μB": 4.5, "highest_filled_orbital": {"eV": 0.13, "percent_on_the_guest": 8}, "lowest_empty_orbital": {"eV": 2.48, "percent_on_the_guest": 7}}}}, "DD-RSH-CAM": {"moments_and_shares": "Hirshfeld's and Voronoi's, in our DFT code", "nearest_atoms_of_the_replaced_atom_Å": {"As": [2.45, 2.45, 2.45, 2.45]}, "by_charge": {"0": {"nearest_atoms_Å": {"As": [2.53, 2.53, 2.55, 2.56]}, "guest_off_its_site_Å": 0.0, "largest_move_of_a_host_atom_Å": 0.12, "the_cell's_moment_μB": 4, "moment_on_the_guest_μB": 4.61, "highest_filled_orbital": {"eV": -0.17, "percent_on_the_guest": 2}, "lowest_empty_orbital": {"eV": 0.55, "percent_on_the_guest": 6}}, "-1": {"nearest_atoms_Å": {"As": [2.54, 2.54, 2.55, 2.55]}, "guest_off_its_site_Å": 0.01, "largest_move_of_a_host_atom_Å": 0.1, "the_cell's_moment_μB": 5, "moment_on_the_guest_μB": 4.68, "highest_filled_orbital": {"eV": 0.09, "percent_on_the_guest": 6}, "lowest_empty_orbital": {"eV": 2.58, "percent_on_the_guest": 2}}}}}, "structure": {"host": {"relaxed_in": "r²SCAN", "relaxed_by": "our DFT code", "cell": {"a": 4.014, "c": 5.669}, "sites": [["Ga", "1a", 0, 0, 0], ["Al", "1c", 0.5, 0.5, 0.5], ["As", "2g", 0, 0.5, 0.2507]], "starting_structure": "an ordered model of a disordered alloy, made by putting other elements into a structure from the Materials Project or the Crystallography Open Database and relaxing it with the learned potential PET-OMat"}, "defect_in_r²SCAN": {"supercell_vectors_Å": [[-4.014, -8.028, -5.669], [4.014, -8.028, 5.669], [-8.028, 4.014, 5.669]], "the_16_nearest_atoms_from_the_guest_by_charge_Å": {"+1": [["As", 2.04, 0.0, -1.31], ["As", -2.04, 0.02, -1.32], ["As", 0.0, 2.0, 1.41], ["As", 0.01, -2.01, 1.41], ["Ga", 1.99, -2.01, -2.78], ["Ga", 2.0, 2.02, -2.77], ["Ga", -2.01, -1.99, -2.8], ["Ga", -2.01, 2.02, -2.8], ["Ga", -2.03, -1.99, 2.83], ["Ga", 2.02, 1.99, 2.84], ["Ga", -2.02, 1.99, 2.84], ["Ga", 2.02, -2.0, 2.84], ["Al", 0.01, -4.04, -0.01], ["Al", -0.01, 4.05, 0.0], ["Al", 4.08, -0.01, 0.03], ["Al", -4.08, 0.01, 0.03]], "0": [["As", 2.02, -0.01, -1.43], ["As", -2.02, -0.01, -1.42], ["As", -0.01, -2.0, 1.46], ["As", -0.01, 2.0, 1.46], ["Al", 0.0, 3.98, -0.03], ["Al", 0.0, -3.99, -0.02], ["Al", 4.01, 0.0, -0.02], ["Ga", 2.01, 1.98, -2.86], ["Al", -4.02, -0.01, -0.03], ["Ga", 2.01, 2.01, 2.84], ["Ga", -2.02, 1.99, -2.85], ["Ga", 2.01, -2.02, 2.84], ["Ga", -2.02, -2.0, -2.85], ["Ga", -2.02, 2.01, 2.85], ["Ga", 2.02, -2.0, -2.86], ["Ga", -2.02, -2.02, 2.85]], "-1": [["As", 0.0, 2.04, 1.43], ["As", -0.01, -2.04, 1.43], ["As", 2.04, 0.0, -1.44], ["As", -2.04, 0.0, -1.44], ["Al", -0.01, 4.0, 0.02], ["Al", 0.0, -4.01, 0.02], ["Al", 4.01, 0.01, -0.02], ["Ga", -1.99, 2.03, 2.83], ["Ga", 1.98, -2.03, 2.84], ["Ga", 2.02, 1.99, -2.84], ["Ga", 1.98, 2.03, 2.84], ["Al", -4.02, -0.01, -0.03], ["Ga", -2.03, -1.99, -2.84], ["Ga", -2.0, -2.03, 2.84], ["Ga", -2.03, 1.99, -2.84], ["Ga", 2.03, -2.0, -2.84]]}}}, "notes": {"on all the methods": ["Charges from +4 to −4 were calculated, in a supercell of 48 atoms whose images lie 10.6 Å apart. There, at one mean-value k-point, away from Γ, VASP relaxed 73 defect structures with PBEsol, and then, with r²SCAN, the best at each charge that the defect held. A relaxation stops, often at its first step in the second functional, once it is predicted to gain under 4 meV more in the first or 8 meV in the second (16 after its first step), and that gain is counted. One that runs out of steps may have up to 50 meV left. The size correction (after Kumagai and Oba) uses a static permittivity of 11.8. Of the structures in PBEsol, 24 began from random distortions, at charges of +2, +1, 0 and −1. Where PBEsol left other forms near the best there, the lowest few were relaxed in r²SCAN too. That stage found no clearly lower state that is counted.", "Only the nearest neighbours are listed, so longer bonds may be left out.", "Every value leaves out spin–orbit coupling, which in r²SCAN narrows the host's gap by 0.10 eV (7%).", "The host was relaxed with its symmetry kept. On a coarser k-mesh that both codes took, VASP's gap with the supercell's PAW files differs from our DFT code's in HSE06 by −0.003 eV (−0.2%), and in DD-RSH-CAM by −0.003 eV (−0.2%).", "DD-RSH-CAM's share of exact exchange comes from the electronic permittivity in r²SCAN, and wasn't made self-consistent. Fitted to the screening in the random-phase approximation on r²SCAN's bands, its inverse range is 1.20 Å⁻¹.", "The search can still miss a lower structure. In 91 settled defects of a random sample, twelve further random starting structures at each charge that they held lowered the least energy at some Fermi level by over 0.1 eV in 11, in r²SCAN's first supercell. The median of those falls was 0.4 eV (17% of the gap), and the largest 1.9 eV. Counting unstable charges too, 27 of 424 states fell by over 0.1 eV. This record's values include no such further random structures.", "To scale any error here, 0.1 eV is 5.4% of this crystal's gap in HSE06. The tests and other runs of ours that the methods' notes cite mostly used earlier builds of the programs."], "on r²SCAN": ["Aligned by the mean electrostatic potential, HSE06's valence-band top lies 0.20 eV below r²SCAN's, and its conduction-band bottom 0.19 eV above r²SCAN's, whose gap is 1.45 eV with the supercell's settings. Unless it is said below, a deep level stays put while those edges move, so its depth changes by that edge's shift.", "With r²SCAN, VASP also relaxed the states that are stable or nearly so in a larger supercell, of 96 atoms whose images lie 13.9 Å apart, and corrected them likewise. That changed their energies by −0.06 eV at +2, +0.06 eV at +1, +0.09 eV at 0 and +0.01 eV at −1. In that cell they and the perfect crystal were last relaxed with four k-points in place of one, which by itself changed their energies by up to 0.01 eV, except that a state with a trapped or a widely spread carrier kept one, and takes that change from a state without it. The results include those changes, while the structures and the relaxation that follows a capture are the first cell's. Any other charge takes the change of the nearest one that was repeated. Counting from the valence-band top, the first cell alone gave (0/−1) at 0.41 eV. A still larger cell might move (+1/0) by up to as much again, either way.", "At a charge of +1 and 0 the hole has a wide orbital made of the band's own states, so that hole's energy is counted from the valence-band top, and moves with it from r²SCAN to HSE06.", "At a charge of +1, with three unpaired electrons and 83% of the atoms' spin on one Mn, it has 4 As at 2.44 Å, where Al had 4 As at 2.45 Å. At a charge of 0, with four unpaired electrons and 90% of the atoms' spin on one Mn, it has 4 As at 2.47 Å, where Al had 4 As at 2.45 Å. At a charge of −1, with five unpaired electrons and 95% of the atoms' spin on one Mn, it has 4 As at 2.49 Å, where Al had 4 As at 2.45 Å.", "These energies put the crystal 4 meV per atom above its competing phases of other formulas, which is within the functional's error, so it is taken as level with them, which narrows the chemical potentials' range or fixes them.", "The following capture's numbers are only for information, and aren't settled, since a carrier has a wide orbital, which so small a cell confines. At a charge of 0 the defect can capture an electron from the conduction-band bottom, which frees 1.52 eV. The atoms then move, by 1.1 amu^½ Å in mass-weighted distance, and give 0.12 eV to phonons, so the emission peaks at 1.40 eV. Of that relaxation, 0.04 eV is the correction for the cell's size, mostly for the ions' polarisation beyond it. The motion and its forces are only those within the cell. By the forces that set off that motion, the phonons' mean energy is 33 meV, and so the Huang–Rhys factor is 3.6. That makes the band 0.15 eV wide at half its height in the cold, and 0.20 eV at 300 K. The two states' parabolas cross 4.2 eV up, which is the classical barrier to capture without light. Any error in HSE06's gap passes into these energies.", "Where Mn has a partly filled d or f shell, its levels are less sure, since r²SCAN misplaces such a shell.", "These numbers aren't settled, and are only for information. With the Fermi level at the valence-band top, the formation energy came out at 1.25 eV at a charge of +2.", "With the Fermi level at the valence-band top, the formation energy is 7.28 eV at a charge of −3 and 10.78 eV at −4. By these runs those charges are never stable, and in a larger cell the defect may not keep them.", "No formation energy is given at a charge of +4, where the spin that lay lowest in PBEsol had some of its charge in a band, so that the one that was kept may be an excited state.", "With the Fermi level less than 0.30 eV below the conduction-band bottom its energy is below zero, so it would form until it had pushed the Fermi level back.", "At a charge of −2, where it isn't stable, the last carriers may be the band's own, which only so small a cell holds near the defect. The charge 0 is stable by only 0.09 eV, which is within this method's error, so it may not be stable at all.", "The chemical potentials rest on energies at 0 K in r²SCAN, by our DFT code, of the elements, the host and any competing phases, each relaxed within its symmetry and searched for lower magnetic states in small cells. Those phases were picked from lists of known and predicted crystals by earlier calculations and learned potentials' estimates, so one may have been missed. Unmeasured cells that seem to be only the host with a little of the guest weren't counted.", "The formation energy depends only on the difference between the two chemical potentials, and other pairs may give the same."], "on HSE06": ["Our DFT code then relaxed the perfect cell and ten of the defect's structures in HSE06, on the same lattice. The perfect cell's atoms hardly moved. The valence-band top and the gap of 1.85 eV are HSE06's by our DFT code for the crystal's own cell, whose atoms were relaxed likewise, but on a k-mesh and with its symmetry kept. That hardly changed the gap.", "A carrier is widely spread in the hybrid. In so small a cell such a hole's exchange with itself and the size correction tend to make its level too deep, and it may really be shallow.", "At each structure's end our DFT code searched for a lower electronic state, with the net spin free. The atoms were held in that search, so it can miss a state that is lower only once they have moved. For the states that count it found none more than 0.03 eV lower.", "With r²SCAN, VASP also relaxed the states that are stable or nearly so in a larger supercell, of 96 atoms whose images lie 13.9 Å apart, and corrected them likewise. That changed their energies by −0.06 eV at +2, +0.06 eV at +1, +0.09 eV at 0 and +0.01 eV at −1. In that cell they and the perfect crystal were last relaxed with four k-points in place of one, which by itself changed their energies by up to 0.01 eV, except that a state with a trapped or a widely spread carrier kept one, and takes that change from a state without it. HSE06 wasn't run in that cell, and its energies at those charges are given the same changes. A still larger cell might move a level by up to as much again, either way. Any other charge takes the change of the nearest one that was repeated.", "As the Fermi level rises through the gap, the defect's charge goes from 0 to −1. (0/−1) lies 0.33 eV above the valence-band top and 1.51 eV below the conduction-band bottom. No positive state was found to be stable in the gap (though the crossing (+1/0) lies only 0.04 eV inside the valence band).", "Counting from the valence-band top, the study from r²SCAN's energies, in the same gap, has (+1/0) at 0.15 eV; (0/−1) at 0.33 eV.", "At a charge of 0, with four unpaired electrons and 88% of the atoms' spin on one Mn, it has 4 As at 2.50 Å, where Al had 4 As at 2.45 Å. At a charge of −1, with five unpaired electrons and 90% of the atoms' spin on one Mn, it has 4 As at 2.51 Å, where Al had 4 As at 2.45 Å.", "In HSE06 some of the charge is in a band at a charge of +4, −3 and −4, so those are left out.", "The defect's own relaxation in HSE06 gained 0.05 eV at +2, 0.05 eV at +1, 0.02 eV at 0, 0.01 eV at −1 and 0.03 eV at −2. At a charge of 0 a carrier has a wide orbital, which in so small a cell gains up to 0.12 eV too much by exchange with itself, so it may be bound that much less.", "The following capture's numbers are only for information, and aren't settled, since a carrier has a wide orbital, which so small a cell confines. At a charge of 0 the defect can capture an electron from the conduction-band bottom, which frees 1.51 eV. The atoms then move, by 1.1 amu^½ Å in mass-weighted distance, and give 0.10 eV to phonons, so the emission peaks at 1.41 eV. Of that relaxation, 0.04 eV is the correction for the cell's size, mostly for the ions' polarisation beyond it. The motion and its forces are only those within the cell. They relax too little within the cell for the phonons' energy to be told from noise, but by a classical estimate the band is 0.17 eV wide at half its height at 300 K. As it came, that energy is 34 meV, for a Huang–Rhys factor of 3.0, which is only for information. The two states' parabolas cross 4.8 eV up, which is the classical barrier to capture without light. Any error in HSE06's gap passes into these energies.", "Where Mn has a partly filled d or f shell, its levels are less sure, since its starting structures and spins come from semilocal functionals, and a hybrid too can misplace such a shell."], "on DD-RSH-CAM": ["Our DFT code then relaxed the perfect cell and ten of the defect's structures in DD-RSH-CAM, on the same lattice. The perfect cell's atoms moved by up to 0.01 Å, which gained 0.01 eV, and the defect's structures were given the same moves beforehand. The valence-band top and the gap of 2.01 eV are DD-RSH-CAM's by our DFT code for the crystal's own cell, whose atoms were relaxed likewise, but on a k-mesh and with its symmetry kept. That narrowed the gap by 0.01 eV. DD-RSH-CAM's share of exact exchange falls from 100% at short range to 10% at long range, which is the inverse of the crystal's electronic permittivity, and is half way between at 0.4 Å.", "A carrier is widely spread in the hybrid. In so small a cell such a hole's exchange with itself and the size correction tend to make its level too deep, and it may really be shallow.", "At each structure's end our DFT code searched for a lower electronic state, with the net spin free. The atoms were held in that search, so it can miss a state that is lower only once they have moved. For the states that count it found none more than 0.03 eV lower.", "With r²SCAN, VASP also relaxed the states that are stable or nearly so in a larger supercell, of 96 atoms whose images lie 13.9 Å apart, and corrected them likewise. That changed their energies by −0.06 eV at +2, +0.06 eV at +1, +0.09 eV at 0 and +0.01 eV at −1. In that cell they and the perfect crystal were last relaxed with four k-points in place of one, which by itself changed their energies by up to 0.01 eV, except that a state with a trapped or a widely spread carrier kept one, and takes that change from a state without it. DD-RSH-CAM wasn't run in that cell, and its energies at those charges are given the same changes. A still larger cell might move a level by up to as much again, either way. Any other charge takes the change of the nearest one that was repeated.", "As the Fermi level rises through the gap, the defect's charge goes from 0 to −1. (0/−1) lies 0.35 eV above the valence-band top and 1.66 eV below the conduction-band bottom. No positive state was found to be stable in the gap (though the crossing (+1/0) lies only 0.04 eV inside the valence band).", "Counting from the valence-band top, the study from r²SCAN's energies, in HSE06's gap of 1.8 eV, has (+1/0) at 0.15 eV; (0/−1) at 0.33 eV. That puts (+1/0) 1.69 eV and (0/−1) 1.52 eV below HSE06's conduction-band bottom.", "At a charge of 0, with four unpaired electrons and 87% of the atoms' spin on one Mn, it has 4 As at 2.53 to 2.56 Å, where Al had 4 As at 2.45 Å. At a charge of −1, with five unpaired electrons and 94% of the atoms' spin on one Mn, it has 4 As at 2.55 Å, where Al had 4 As at 2.45 Å.", "In DD-RSH-CAM some of the charge is in a band at a charge of +4, −2, −3 and −4, so those are left out.", "The defect's own relaxation in DD-RSH-CAM gained 0.25 eV at +2, 0.20 eV at +1, 0.10 eV at 0 and 0.05 eV at −1. At a charge of 0 a carrier has a wide orbital, which in so small a cell gains up to 0.19 eV too much by exchange with itself, so it may be bound that much less.", "The following capture's numbers are only for information, and aren't settled, since a carrier has a wide orbital, which so small a cell confines. At a charge of 0 the defect can capture an electron from the conduction-band bottom, which frees 1.66 eV. The atoms then move, by 1.0 amu^½ Å in mass-weighted distance, and give 0.09 eV to phonons, so the emission peaks at 1.57 eV. Of that relaxation, 0.03 eV is the correction for the cell's size, mostly for the ions' polarisation beyond it. The motion and its forces are only those within the cell. They relax too little within the cell for the phonons' energy to be told from noise, but by a classical estimate the band is 0.16 eV wide at half its height at 300 K. As it came, that energy is 35 meV, for a Huang–Rhys factor of 2.7, which is only for information. The two states' parabolas cross 6.6 eV up, which is the classical barrier to capture without light. Any error in DD-RSH-CAM's gap passes into these energies.", "Where Mn has a partly filled d or f shell, its levels are less sure, since its starting structures and spins come from semilocal functionals, and a hybrid too can misplace such a shell."]}, "run_times": ["HSE06 single point, with a search for lower states, in our DFT code, 2 runs (48 atoms): 175 to 235 s each on 8 vCPUs (AMD EPYC, Intel Xeon).", "HSE06 relaxation, with a search for lower states, in our DFT code, 11 runs (48 atoms): 103 to 1,721 s each on 8 vCPUs (AMD EPYC, Intel Xeon).", "HSE06 band edges of the host in our DFT code, 2 runs (4 atoms): 6 to 10 s each on 16 vCPUs (AMD EPYC, Intel Xeon).", "HSE06 relaxation of the host's own cell in our DFT code (4 atoms): 9 s on 8 vCPUs (AMD EPYC).", "DD-RSH-CAM single point, with a search for lower states, in our DFT code, 2 runs (48 atoms): 254 to 261 s each on 8 vCPUs (AMD EPYC).", "DD-RSH-CAM relaxation, with a search for lower states, in our DFT code, 11 runs (48 atoms): 252 to 6,044 s each on 8 vCPUs (AMD EPYC, Intel Xeon).", "DD-RSH-CAM band edges of the host in our DFT code, 2 runs (4 atoms): 14 to 33 s each on 16 vCPUs (AMD EPYC, Intel Xeon).", "DD-RSH-CAM relaxation of the host's own cell in our DFT code (4 atoms): 11 s on 8 vCPUs (AMD EPYC).", "HSE06 single point of a reference in our DFT code, 2 runs (1 to 29 atoms): 7 to 716 s each on 8 vCPUs (AMD EPYC).", "r²SCAN single point, with a search for lower states, in our DFT code, 4 runs (48 atoms): 60 to 126 s each on 8 vCPUs (AMD EPYC, Intel Xeon).", "r²SCAN single point of a reference in our DFT code, 2 runs (1 to 29 atoms): 4 to 75 s each on 8 vCPUs (AMD EPYC)."]}